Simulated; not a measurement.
{"material": "amorphous SiO₂/largely crystalline HfO₂ with an oxide layer of 75% Sn and 25% La", "family": "dipole layers between amorphous silica and largely crystalline hafnia", "design": {"dopant": "Sn", "codopant": "La", "share": 25}, "added_cations_1e14_per_cm2": {"La": 1.81, "Sn": 5.44}, "method": "Learned potentials made this structure. NEP89 quenched the two films, and PET-MAD relaxed them, and then, with every mass set to 25 u, melted the middle of the stack at 5000 K, held it at 3200 K for 4.5 ps, cooled it to 1400 K in 9 ps and then to 100 K, and relaxed it. r²SCAN at 500 eV (PAW, Γ point, dipole correction) then relaxed it for up to 12 steps, towards 0.12 eV/Å. Atoms tagged 0 stayed where the potentials put them, and those tagged 2 moved as one body. The undoped stacks' and crystalline oxides' values were calculated beforehand in the DFT code, with the same PAW files. A threshold shift is the vacuum step of a blank, which is the same stack with a layer of HfO₂, less this stack's.", "check_against_measurements": "This method missed its check: for six elements, differences between mean shifts were 0.32 V off, where 0.25 was allowed and predicting no change gives 0.44. That supports a large change's direction, and not its size. The other quantities are unchecked. No measured shift was compared for Sn.", "limits": "There is no silicon channel, gate metal or fixed charge, and the layer was put at the interface by hand. The potentials have no explicit long-range electrostatics. PET-MAD's energies favour large dipoles more than r²SCAN's do, so it probably exaggerates differences between layers. The slab's free faces can set its gap. The melt's height is fixed by an assumed volume for each oxide, which the added thickness mostly repeats.", "note": "This is one small glass. Its step scatters from glass to glass by 0.6 to 1.2 V, depending on the layer, so only the mean of many is a prediction. A state's shares are as the DFT code divides it among the atoms, and another division would give other shares.", "zero_of_the_shifts": "The blank only adds HfO₂ to HfO₂, which should shift nothing, yet its vacuum step lies 0.26 ± 0.05 V from that of the stack with no layer, for an unknown cause. So the zero of these shifts is unsure by about that much, and those from the blank were mostly more negative than the measured ones. This layer's mean shift is negative from the blank and positive from the stack with no layer, so the calculation doesn't show which way it moves a threshold.", "threshold_shift_of_all_cells_V": {"mean": -0.218, "standard_error": 0.074, "cells": 124, "mean_from_the_stack_with_no_layer": 0.048}, "r2SCAN": {"vacuum_step_hafnia_less_silica_eV": -0.202, "slab_gap_eV": 1.0, "highest_filled_state_shares": {"O": 0.94, "Si": 0.0, "Hf": 0.05, "Sn": 0.0, "La": 0.01}, "lowest_empty_state_shares": {"O": 0.52, "Si": 0.04, "Hf": 0.0, "Sn": 0.43, "La": 0.0}, "threshold_shift_V": -1.088, "largest_force_left_eV_per_angstrom": 0.469, "dopants": {"La": {"effective_coordination_number": 4.93, "oxygen_bond_angstrom": 2.349, "share_of_its_oxygens_on_Si": 0.1, "share_of_its_oxygens_on_Hf": 0.9}, "Sn": {"effective_coordination_number": 4.6, "oxygen_bond_angstrom": 2.004, "share_of_its_oxygens_on_Si": 0.5, "share_of_its_oxygens_on_Hf": 0.54}}, "Si_O_Si_bridges": 40, "oxygens_on_one_Si": 16, "O_O_bonds": 0}, "structure_from_the_learned_potentials": {"cell_angstrom": [10.5, 10.5, 30.0], "elements": "O Si O Si O O O Si Si Si Si O O O O O O O Si O O O O O O O O Si Si O O O Si Si Si Si O O O O O Si O Si Si O O Si O O O Si Si Si O O Si O O O O O O O O O O Si Si O O Si O O O Hf Hf O O O O Hf Hf O O Hf O O O Hf Hf O Hf O O O O O O Hf Hf Hf O Hf Hf O O O O O O O O O Hf Hf Hf O O O O Hf Hf O O O Hf O O Hf O Hf Hf O Hf O O O O Hf O O O O O Sn O Sn O O La O Sn Sn Sn O O O O O O La O Sn O O O", "tags": "00011100100010000111001100100010110000110000111000011111110011111011111012211122112222122111112111222211121111111112222122222211112121212212222211111111111111111111111", "positions_angstrom": [[5.39, 8.342, 6.043], [2.246, 3.444, 6.127], [2.34, 6.485, 8.111], [2.232, 8.096, 11.94], [9.046, 5.298, 10.875], [2.67, 4.214, 17.265], [1.194, 2.421, 5.409], [0.856, 8.887, 6.625], [7.711, 4.596, 10.272], [4.861, 2.137, 6.741], [2.404, 6.354, 6.482], [0.125, 1.775, 7.734], [9.384, 9.957, 10.84], [1.341, 10.381, 6.188], [5.27, 7.155, 8.358], [6.27, 3.005, 6.753], [5.158, 4.375, 8.602], [3.233, 3.883, 10.09], [2.145, 3.247, 11.111], [6.861, 7.13, 12.818], [3.773, 2.955, 5.834], [7.704, 4.504, 8.637], [9.117, 8.97, 13.367], [4.543, 5.964, 12.32], [3.962, 6.274, 6.113], [1.108, 8.76, 8.223], [2.527, 7.943, 10.33], [6.443, 4.4, 7.606], [5.823, 9.786, 6.657], [7.312, 9.922, 6.068], [7.125, 0.552, 10.27], [1.628, 7.661, 5.887], [5.819, 6.691, 11.678], [6.737, 1.881, 11.11], [0.986, 2.712, 8.714], [5.941, 8.342, 9.214], [6.418, 5.698, 6.614], [5.719, 9.681, 8.285], [0.009, 0.725, 12.971], [3.499, 8.754, 12.708], [4.353, 1.982, 8.292], [0.433, 1.247, 6.231], [5.031, 0.62, 6.183], [8.786, 10.09, 6.62], [10.067, 9.809, 12.32], [5.395, 7.963, 10.706], [3.058, 0.696, 13.693], [1.553, 7.498, 9.124], [9.752, 8.802, 6.357], [9.444, 0.815, 5.769], [1.853, 4.984, 5.792], [1.812, 4.035, 15.865], [0.057, 5.144, 10.368], [3.433, 9.663, 14.066], [1.646, 2.536, 15.396], [2.829, 3.203, 12.561], [7.276, 2.401, 14.033], [5.299, 2.441, 10.618], [0.121, 3.906, 9.362], [8.699, 10.322, 8.236], [7.546, 8.482, 9.536], [6.506, 5.528, 10.741], [7.842, 3.954, 13.714], [0.373, 6.601, 9.768], [1.542, 2.056, 10.137], [2.088, 3.343, 7.726], [1.101, 4.512, 11.459], [8.212, 9.966, 9.741], [4.503, 3.155, 9.42], [7.779, 3.07, 10.77], [6.73, 1.627, 12.683], [5.295, 6.881, 6.757], [1.192, 2.28, 19.057], [7.752, 0.577, 24.587], [7.424, 9.327, 22.773], [7.512, 4.002, 18.925], [4.983, 2.384, 20.497], [5.584, 7.565, 20.768], [10.192, 0.582, 24.536], [4.895, 9.333, 22.577], [0.84, 0.501, 20.934], [1.968, 4.264, 19.203], [1.061, 4.077, 23.062], [2.501, 4.076, 24.588], [4.942, 7.582, 24.535], [8.897, 5.827, 24.162], [0.834, 4.158, 20.945], [7.752, 4.077, 24.591], [2.174, 2.327, 22.774], [10.006, 2.287, 20.364], [3.934, 6.189, 17.141], [6.676, 0.166, 16.938], [7.383, 0.646, 19.066], [6.148, 0.649, 20.964], [2.502, 0.576, 24.588], [6.15, 4.118, 20.953], [2.935, 10.338, 17.399], [0.464, 5.526, 18.688], [7.424, 2.328, 22.775], [3.646, 5.826, 24.163], [3.647, 9.326, 24.162], [6.311, 4.078, 23.063], [2.732, 4.992, 14.927], [9.902, 5.969, 20.428], [9.883, 9.265, 20.351], [2.174, 9.327, 22.774], [10.041, 7.766, 16.658], [5.862, 5.439, 18.747], [2.924, 9.025, 19.864], [3.598, 3.85, 20.412], [0.355, 4.713, 15.982], [0.154, 0.029, 15.981], [5.688, 9.779, 18.947], [2.034, 9.275, 14.869], [1.221, 8.857, 16.771], [1.06, 0.577, 23.063], [8.898, 2.328, 24.164], [10.192, 4.082, 24.532], [10.146, 2.334, 22.578], [8.853, 4.056, 20.486], [7.752, 7.577, 24.588], [1.062, 7.577, 23.06], [8.897, 9.327, 24.163], [2.501, 7.576, 24.586], [10.146, 9.336, 22.576], [10.145, 5.836, 22.577], [4.601, 9.483, 20.546], [8.835, 0.578, 20.627], [0.656, 7.561, 20.953], [4.766, 5.636, 20.404], [2.174, 5.826, 22.774], [9.602, 5.822, 16.94], [6.311, 7.577, 23.062], [3.666, 0.948, 20.201], [6.311, 0.576, 23.062], [0.583, 9.562, 18.649], [7.424, 5.826, 22.776], [10.193, 7.582, 24.533], [8.549, 5.903, 18.756], [3.647, 2.326, 24.164], [4.896, 2.333, 22.58], [4.942, 4.081, 24.535], [4.942, 0.579, 24.534], [4.895, 5.836, 22.578], [8.011, 4.317, 16.967], [4.857, 9.807, 16.972], [8.477, 9.502, 18.669], [6.86, 4.697, 15.349], [8.662, 7.649, 20.587], [8.687, 2.237, 18.738], [8.461, 9.962, 15.612], [1.81, 6.708, 12.639], [2.944, 5.162, 13.034], [2.045, 0.309, 19.248], [8.776, 6.795, 13.347], [4.75, 9.518, 14.987], [8.191, 6.349, 15.345], [5.072, 7.85, 17.379], [8.347, 1.425, 14.703], [3.263, 5.984, 19.146], [2.424, 7.307, 16.7], [7.044, 7.668, 18.744], [0.923, 9.009, 12.014], [1.254, 0.852, 14.527], [6.122, 2.408, 18.87], [6.085, 2.835, 15.064], [5.225, 5.601, 15.787]]}, "structure_after_r2SCAN": {"cell_angstrom": [10.5, 10.5, 30.0], "elements": "O Si O Si O O O Si Si Si Si O O O O O O O Si O O O O O O O O Si Si O O O Si Si Si Si O O O O O Si O Si Si O O Si O O O Si Si Si O O Si O O O O O O O O O O Si Si O O Si O O O Hf Hf O O O O Hf Hf O O Hf O O O Hf Hf O Hf O O O O O O Hf Hf Hf O Hf Hf O O O O O O O O O Hf Hf Hf O O O O Hf Hf O O O Hf O O Hf O Hf Hf O Hf O O O O Hf O O O O O Sn O Sn O O La O Sn Sn Sn O O O O O O La O Sn O O O", "tags": "00011100100010000111001100100010110000110000111000011111110011111011111012211122112222122111112111222211121111111112222122222211112121212212222211111111111111111111111", "positions_angstrom": [[5.39, 8.342, 6.043], [2.246, 3.444, 6.127], [2.34, 6.485, 8.111], [2.23, 8.113, 11.932], [9.058, 5.342, 10.931], [2.326, 4.329, 17.286], [1.194, 2.421, 5.409], [0.856, 8.887, 6.625], [7.729, 4.632, 10.258], [4.861, 2.137, 6.741], [2.404, 6.354, 6.482], [0.125, 1.775, 7.734], [9.305, 9.721, 10.885], [1.341, 10.381, 6.188], [5.27, 7.155, 8.358], [6.27, 3.005, 6.753], [5.158, 4.375, 8.602], [3.258, 3.852, 10.088], [2.179, 3.235, 11.121], [6.638, 7.135, 12.801], [3.773, 2.955, 5.834], [7.704, 4.504, 8.637], [9.262, 8.144, 13.161], [4.39, 5.914, 12.189], [3.962, 6.274, 6.113], [1.108, 8.76, 8.223], [2.543, 7.93, 10.327], [6.443, 4.4, 7.606], [5.823, 9.786, 6.657], [7.312, 9.922, 6.068], [7.198, 0.551, 10.304], [1.628, 7.661, 5.887], [5.669, 6.663, 11.607], [6.834, 1.921, 11.073], [0.986, 2.712, 8.714], [5.941, 8.342, 9.214], [6.418, 5.698, 6.614], [5.719, 9.681, 8.285], [-0.605, 0.176, 13.354], [3.399, 8.796, 12.825], [4.353, 1.982, 8.292], [0.433, 1.247, 6.231], [5.031, 0.62, 6.183], [8.786, 10.09, 6.62], [9.967, 9.402, 12.336], [5.34, 7.984, 10.688], [2.536, 0.725, 13.541], [1.553, 7.498, 9.124], [9.752, 8.802, 6.357], [9.444, 0.815, 5.769], [1.853, 4.984, 5.792], [1.476, 4.11, 15.888], [0.075, 5.144, 10.37], [3.102, 9.799, 14.096], [1.311, 2.605, 15.369], [2.856, 3.222, 12.57], [7.363, 2.794, 13.912], [5.388, 2.46, 10.595], [0.121, 3.906, 9.362], [8.699, 10.322, 8.236], [7.534, 8.441, 9.51], [6.507, 5.535, 10.753], [7.799, 4.441, 13.587], [0.366, 6.602, 9.765], [1.534, 2.065, 10.151], [2.088, 3.343, 7.726], [1.107, 4.499, 11.463], [8.217, 9.913, 9.731], [4.529, 3.142, 9.418], [7.88, 3.102, 10.723], [6.915, 1.81, 12.671], [5.295, 6.881, 6.757], [0.883, 2.448, 19.123], [7.421, 0.785, 24.664], [7.093, 9.535, 22.851], [7.174, 4.201, 19.122], [4.65, 2.57, 20.587], [5.272, 7.771, 20.792], [9.862, 0.79, 24.613], [4.564, 9.541, 22.655], [0.52, 0.696, 20.994], [1.666, 4.4, 19.263], [0.731, 4.285, 23.14], [2.17, 4.284, 24.666], [4.612, 7.789, 24.613], [8.567, 6.035, 24.24], [0.528, 4.354, 20.991], [7.421, 4.285, 24.668], [1.844, 2.535, 22.852], [9.711, 2.49, 20.474], [3.657, 6.37, 17.27], [6.404, 0.358, 16.876], [7.097, 0.865, 19.221], [5.829, 0.836, 21.025], [2.171, 0.784, 24.666], [5.835, 4.338, 20.989], [2.622, 10.487, 17.452], [0.148, 5.666, 18.744], [7.093, 2.536, 22.853], [3.316, 6.034, 24.241], [3.316, 9.533, 24.24], [5.981, 4.286, 23.141], [2.355, 5.045, 14.889], [9.597, 6.165, 20.533], [9.572, 9.454, 20.462], [1.843, 9.535, 22.851], [9.724, 7.849, 16.76], [5.5, 5.659, 18.77], [2.639, 9.218, 19.954], [3.29, 4.04, 20.454], [0.022, 4.809, 16.009], [-0.174, 0.148, 16.152], [5.384, 10.007, 18.953], [1.744, 9.383, 14.964], [0.9, 8.949, 16.901], [0.73, 0.785, 23.14], [8.567, 2.535, 24.241], [9.862, 4.29, 24.61], [9.816, 2.542, 22.656], [8.533, 4.258, 20.636], [7.422, 7.785, 24.665], [0.731, 7.785, 23.138], [8.566, 9.535, 24.24], [2.171, 7.783, 24.664], [9.815, 9.544, 22.654], [9.815, 6.044, 22.654], [4.323, 9.676, 20.61], [8.512, 0.794, 20.743], [0.341, 7.755, 21.003], [4.435, 5.846, 20.474], [1.843, 6.034, 22.851], [9.364, 5.925, 17.107], [5.981, 7.785, 23.14], [3.362, 1.146, 20.217], [5.98, 0.784, 23.139], [0.294, 9.682, 18.746], [7.094, 6.034, 22.854], [9.862, 7.79, 24.611], [8.226, 6.065, 18.858], [3.316, 2.534, 24.242], [4.566, 2.541, 22.657], [4.611, 4.289, 24.613], [4.612, 0.786, 24.612], [4.565, 6.044, 22.656], [7.688, 4.451, 17.09], [4.557, 10.002, 17.024], [8.169, 9.729, 18.778], [6.513, 4.869, 15.574], [8.345, 7.841, 20.674], [8.371, 2.467, 18.869], [8.158, 10.406, 15.546], [1.728, 6.741, 12.604], [2.822, 5.179, 13.061], [1.731, 0.475, 19.319], [8.321, 6.426, 13.43], [4.409, 9.873, 15.03], [7.904, 6.422, 15.375], [4.805, 8.032, 17.334], [8.444, 2.021, 14.78], [2.925, 6.162, 19.211], [2.121, 7.418, 16.797], [6.775, 7.888, 18.829], [0.985, 9.116, 11.94], [0.873, 0.856, 14.621], [5.807, 2.598, 18.958], [6.014, 3.161, 14.741], [4.814, 5.693, 15.768]]}, "run_times": ["melt and quench of 2 cells with the learned potential PET-MAD, 64 runs (167 atoms): 2,199 to 6,487 s each on 4 vCPUs (AMD EPYC, Intel Xeon).", "r²SCAN relaxation, 127 runs (167 atoms): 126 to 1,233 s each on 16 vCPUs (AMD EPYC, Intel Xeon).", "HSE06 single point, 4 runs (167 atoms): 661 to 1,401 s each on 16 vCPUs (AMD EPYC, Intel Xeon)."]}